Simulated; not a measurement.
{"formula": "Cr2NiRh9", "space_group": "P4/mmm", "property": "plasma frequency and Fermi velocity", "method": {"name": "r²SCAN", "program": "The DFT code and BoltzTraP2 26.3.1", "known_error": "In our tests on 28 metals, its plasma frequencies missed the measured ones by 13% in the median and were mostly too high, most of all in the magnets Fe and FeSn, at 1.7 and 2.6 times the measured."}, "notes": ["BoltzTraP2 interpolated the bands from 15120 irreducible k-points. The sums over the Fermi surface are at 300 K, without spin–orbit coupling. The plasma frequency is Drude's, unscreened. All electrons are taken to have one mean free path λ, which isn't calculated. Correlations that make electrons heavier are left out.", "These are the figures of the magnetic order that is given, and can change much with that order.", "The remaining notes are on the crystal's structure and ground state.", "r²SCAN puts the magnetic metals Cr, Fe and Co too low in energy beside many of their compounds, so one that has been made can seem unstable, most of all where that element is among its competing phases.", "r²SCAN can give a metal moments that are too large, or that the real one lacks, and can choose the wrong order."], "structure": {"cell": {"a": 3.769, "c": 11.319}, "sites": [["Cr", "2g", 0, 0, 0.3309], ["Ni", "1a", 0, 0, 0], ["Rh", "1c", 0.5, 0.5, 0], ["Rh", "2e", 0, 0.5, 0.5], ["Rh", "2h", 0.5, 0.5, 0.333], ["Rh", "4i", 0, 0.5, 0.1652]], "relaxed_in": "r²SCAN", "starting_structure": "a calculated one from the Alexandria database"}, "values": {"plasma_frequency_eV": 6.43, "rms_fermi_velocity_1e5_m_per_s": 4.85, "resistivity_times_mean_free_path_1e-16_ohm_m2": 6.16, "lowest_plasma_frequency_eV": 5.72, "highest_plasma_frequency_eV": 6.76, "resistivity_times_mean_free_path_along_best_axis_1e-16_ohm_m2": 5.66, "resistivity_times_mean_free_path_along_worst_axis_1e-16_ohm_m2": 7.47, "spin_polarisation_of_current_percent": 26}, "ground_state": {"method": "r²SCAN", "program": "dft", "energy_above_hull_meV_per_atom": 6, "magnetic_order": "ferrimagnetic"}, "notes_on_the_results": {"notes": ["The plasma frequency is 6.76 eV in the ab plane and 5.72 along c, with a root mean square of 6.43.", "The resistivity times λ is 5.66 × 10⁻¹⁶ Ω m² in the ab plane and 7.47 along c, with a harmonic mean of 6.16.", "The mean plasma frequency is 5.11 eV for the majority spin and 3.91 eV for the minority spin, which add in squares. In these sums the two spins have 0.60 and 0.31 states per eV and atom, with root-mean-square velocities of 4.74 and 5.07 × 10⁵ m/s. With one relaxation time, the current's spin polarisation is 26%, in favour of the majority spin."]}, "run_times": {"this_property": ["r²SCAN single point with band energies, 77 runs (12 atoms, 800 k-points, spin-polarised): from 16 s (bands at 140 k-points) to 1.8 min (bands at 320 k-points) on 16 vCPUs, summing to 64 min.", "BoltzTraP2, band interpolation and Boltzmann transport, 5 runs (12 atoms, 34 bands): from 8 s (140 irreducible k-points) to 42 s (2,052 irreducible k-points) on 4 vCPUs (AMD EPYC), summing to 86 s.", "BoltzTraP2, band interpolation and Boltzmann transport, 2 runs (12 atoms, 34 bands): 2.9 min (5,525 irreducible k-points) and 22 min (15,120 irreducible k-points) on 32 vCPUs.", "Together these used 30 vCPU-hours."]}}